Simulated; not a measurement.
{"formula": "Sr3In2Sn2", "space_group": "Immm", "property": "electric field gradients and quadrupole couplings", "method": {"name": "r²SCAN", "program": "dft", "known_error": "In our tests on 74 crystals, 83 quadrupole couplings of various elements lay typically 10% from the measured ones, and within 25% four times in five, though small ones can be far off."}, "notes": ["The gradients are for atoms at rest. Vzz is the tensor's principal value of largest size. A coupling is the size of eQVzz/h, for the isotope's tabulated quadrupole moment Q (Stone, IAEA, INDC(NDS)-0833, 2021). A site's number counts its element's sites in the structure's order.", "Spin–orbit coupling is left out, which can move the gradients at and beside In and Sn. In our tests it moved some heavy elements' by next to nothing, and Bi's in Bi₂Se₃ by over half."], "caution": "Some of these results are doubtful; see the notes after them.", "structure": {"cell": {"a": 4.618, "b": 5.011, "c": 20.668}, "sites": [["Sr", "2a", 0, 0, 0], ["Sr", "4j", 0.5, 0, 0.1838], ["In", "4i", 0, 0, 0.4335], ["Sn", "4j", 0.5, 0, 0.3521]], "relaxed_in": "r²SCAN", "starting_structure": "a calculated one from the Alexandria database"}, "values": {"sites": {"Sr1": {"Vzz_1e21_V_per_m2": -3.04, "asymmetry": 0.15, "isotope": "87Sr", "quadrupole_coupling_size_MHz": 22.4, "highest_NQR_line_MHz": 3.73}, "Sr2": {"Vzz_1e21_V_per_m2": -0.77, "asymmetry": 0.13, "isotope": "87Sr", "quadrupole_coupling_size_MHz": 5.69, "highest_NQR_line_MHz": 0.947}, "In": {"Vzz_1e21_V_per_m2": -3.91, "asymmetry": 0.33, "Vzz_axis": "along c (towards a neighbouring In)", "isotope": "115In", "quadrupole_coupling_size_MHz": 72.9, "highest_NQR_line_MHz": 12.0}, "Sn": {"Vzz_1e21_V_per_m2": -9.08, "asymmetry": 0.27}}}, "ground_state": {"method": "r²SCAN", "program": "dft", "energy_above_hull_meV_per_atom": 30, "magnetic_order": "none"}, "notes_on_the_results": {"notes": ["By Löwdin's projections, In's p orbital along the axis of Vzz holds 0.75 electrons, and the two across it 0.77 each on average. These counts move charge from anions to cations, so they compare only between sites with like neighbours, and to about 0.03 electron. In our tests an imbalance of under 0.2 electron followed the gradient poorly.", "At Sr1, Sr2 and Sn, a coarser mesh of k-points may change the gradient by up to a quarter, or by 0.04 × 10²¹ V/m² where it is small."]}, "run_times": {"this_property": ["r²SCAN single point with electric field gradients, 2 runs (7 atoms): 9 s (784 k-points) and 17 s (1,728 k-points) on 16 vCPUs (AMD EPYC).", "r²SCAN single point (7 atoms, 384 k-points): 35 s on 4 vCPUs (AMD EPYC).", "Together these used 9.3 vCPU-minutes."]}}